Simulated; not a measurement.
{"formula": "BN", "space_group": "F-43m", "property": "a dopant's or impurity's charge states, levels and formation energy", "of": {"defect": "interstitial W"}, "series": ["Guests between the atoms in BN (F-43m)", "W between the atoms in different crystals"], "results": {"r²SCAN": {"method": {"name": "r²SCAN supercell at one k-point, searched from several starting structures in PBEsol, with more supplied afterwards, corrected for its size, and set against HSE06's band edges, with the energies of the states that are stable or nearly so from a larger supercell of 280 atoms", "program": "VASP 6.6.1 for the supercells and the alignment of the band edges, and our DFT code for the host's permittivities, gap in HSE06 and competing phases, with our own scripts for the search, the relaxations and the size correction", "known_error": "As it's run here, against 10 measured levels of interstitials (all in Si or Ge), this method was 0.08 eV off on average, or 7% of the gap (18% at worst), where guessing mid-gap is 27% off. Any that it didn't find in the gap (2) count as at its edge. That passed our mark. As it's run here, against 33 measured levels of 4d and 5d metals on a site (21 in Si or Ge), this method was 0.18 eV off on average, or 14% of the gap (35% at worst), and mostly too high, where guessing mid-gap is 26% off. Any that it didn't find in the gap (5) count as at its edge. That passed our mark. The tests of the method as it's run here weren't blind: the calculation, and our rules for which values count, were refined after results on those cases had been seen, though nothing was fitted to them. Formation energies were checked only for 8 interstitial 3d metals in Si, and were 0.43 eV (16%) from measured ones on average, and mostly too low.", "formation_energies": "They are VASP's, all lowered by 0.46 eV, which is our DFT code's difference from it on single points at a charge of 0, each with its own elements. That is because VASP's PAW files here are lighter. The codes' difference can change with the guest's valence and bonds, so at another charge most of that shift may not apply."}, "values": {"host_band_gap_in_HSE06_eV": 5.79, "stable_charges": [4, 3, 2, 1, 0, -2], "transition_levels": [{"charges": "+4/+3", "above_valence_band_eV": 0.37, "below_conduction_band_eV": 5.42}, {"charges": "+3/+2", "above_valence_band_eV": 1.6, "below_conduction_band_eV": 4.19}, {"charges": "+2/+1", "above_valence_band_eV": 2.07, "below_conduction_band_eV": 3.72}, {"charges": "+1/0", "above_valence_band_eV": 2.59, "below_conduction_band_eV": 3.2}, {"charges": "0/-2", "above_valence_band_eV": 5.56, "below_conduction_band_eV": 0.23}], "formation_energy_with_fermi_level_at_valence_band_top_eV": {"+4": 12.88, "+3": 13.25, "+2": 14.86, "+1": 16.93, "0": 19.52, "-1": 25.25, "-2": 30.64}, "formation_energy_with_fermi_level_in_mid_gap_eV": 19.52, "growth_for_these_energies": {"favours_the_defect": "most", "chemical_potentials_from_elements_at_0_K_eV": {"W": 0.0}, "in_equilibrium_with": ["elemental W"]}, "unpaired_electrons": {"+4": 0, "+3": 1, "+2": 0, "+1": 1, "0": 0, "-2": 0}}, "bader_charges": {"method": "Bader's partition of r²SCAN's density in our DFT code, on VASP's structures and spins, in units of e. They are usually much smaller than formal charges.", "by_the_cell's_charge": {"+4": {"guest": 2.1, "nearest_neighbours": [{"element": "B", "count": 1, "mean_charge": 1.84, "in_the_perfect_crystal": 2.26}, {"element": "N", "count": 4, "mean_charge": -1.95, "in_the_perfect_crystal": -2.26}]}, "+3": {"guest": 1.84, "nearest_neighbours": [{"element": "B", "count": 1, "mean_charge": 1.72, "in_the_perfect_crystal": 2.26}, {"element": "N", "count": 4, "mean_charge": -2.05, "in_the_perfect_crystal": -2.26}]}, "+2": {"guest": 1.39, "nearest_neighbours": [{"element": "B", "count": 4, "mean_charge": 1.99, "in_the_perfect_crystal": 2.26}, {"element": "N", "count": 6, "mean_charge": -2.08, "in_the_perfect_crystal": -2.26}]}, "+1": {"guest": 1.23, "nearest_neighbours": [{"element": "B", "count": 4, "mean_charge": 1.96, "in_the_perfect_crystal": 2.26}, {"element": "N", "count": 6, "mean_charge": -2.15, "in_the_perfect_crystal": -2.26}]}, "0": {"guest": 0.96, "nearest_neighbours": [{"element": "B", "count": 4, "mean_charge": 1.87, "in_the_perfect_crystal": 2.26}, {"element": "N", "count": 6, "mean_charge": -2.17, "in_the_perfect_crystal": -2.26}]}, "−2": {"guest": 1.0, "nearest_neighbours": [{"element": "B", "count": 4, "mean_charge": 1.68, "in_the_perfect_crystal": 2.26}, {"element": "N", "count": 6, "mean_charge": -2.19, "in_the_perfect_crystal": -2.26}]}}}, "second_code": {"method": "Our DFT code repeated the stable states in r²SCAN as single points on VASP's structures and spins, with its own PAW files and its own energies of the elements. It then searched each for a lower electronic state, with the spin free and the atoms held. The structures, the band edges, any change in a larger supercell and any hydrogen-like estimate are taken from the first calculation, so those aren't checked.", "levels_above_valence_band": {"(+4/+3)": {"VASP_eV": 0.37, "dft_eV": 0.41, "difference_as_percent_of_the_gap": 0.5}, "(+3/+2)": {"VASP_eV": 1.6, "dft_eV": 1.56, "difference_as_percent_of_the_gap": -0.8}, "(+2/+1)": {"VASP_eV": 2.07, "dft_eV": 2.09, "difference_as_percent_of_the_gap": 0.4}, "(+1/0)": {"VASP_eV": 2.59, "dft_eV": 2.55, "difference_as_percent_of_the_gap": -0.7}, "(0/−2)": {"VASP_eV": 5.56, "dft_eV": 5.54, "difference_as_percent_of_the_gap": -0.2}}, "formation_energy_from_the_elements_in_mid_gap": {"dft_eV": 19.52, "difference_as_percent": -2.3}, "search_by_charge": {"+4": "It found no state more than 0.05 eV lower.", "+3": "It found no state more than 0.05 eV lower.", "+2": "It found no state more than 0.05 eV lower.", "+1": "It found no state more than 0.05 eV lower.", "0": "It found no state more than 0.05 eV lower.", "−2": "It found no state more than 0.05 eV lower."}}, "g0w0": {"method": "Our DFT code ran G₀W₀ from r²SCAN, without spin–orbit coupling, on the host's own cell, with a k-mesh of 6×6×6, and on the defect's closed shells, with the supercell's 128 sites and one k-point. A closed shell's quasiparticle gives the level with the atoms held, and our own code corrects that for the cell's size, taking its charge as a point. VASP's energy of the relaxation that follows is added where an electron leaves, and subtracted where one arrives. A level that takes several electrons at once is the mean of its steps. These levels weren't converged in the cell's size or checked against measurements, and a d or f level can depend strongly on the functional from which G₀W₀ starts.", "host's_gap_eV": 6.64, "levels": {"(+4/+3)": {"r²SCAN's_level_as_percent_of_HSE06's_gap": 6, "G₀W₀'s_level_above_its_valence_band_eV": 0.52, "as_percent_of_its_gap": 8, "steps": [{"from_charge": 4, "to_charge": 3, "G₀W₀'s_level_with_the_atoms_held_eV": 1.06, "r²SCAN's_relaxation_energy_eV": 0.56, "change_in_a_larger_supercell_eV": 0.02}]}, "(+3/+2)": {"r²SCAN's_level_as_percent_of_HSE06's_gap": 28, "G₀W₀'s_level_above_its_valence_band_eV": 1.81, "as_percent_of_its_gap": 27, "steps": [{"from_charge": 2, "to_charge": 3, "G₀W₀'s_level_with_the_atoms_held_eV": -0.17, "r²SCAN's_relaxation_energy_eV": 2.23, "change_in_a_larger_supercell_eV": -0.24}]}, "(+2/+1)": {"r²SCAN's_level_as_percent_of_HSE06's_gap": 36, "G₀W₀'s_level_above_its_valence_band_eV": 2.28, "as_percent_of_its_gap": 34, "steps": [{"from_charge": 2, "to_charge": 1, "G₀W₀'s_level_with_the_atoms_held_eV": 2.96, "r²SCAN's_relaxation_energy_eV": 0.76, "change_in_a_larger_supercell_eV": 0.07}]}, "(+1/0)": {"r²SCAN's_level_as_percent_of_HSE06's_gap": 45, "G₀W₀'s_level_above_its_valence_band_eV": 2.86, "as_percent_of_its_gap": 43, "steps": [{"from_charge": 0, "to_charge": 1, "G₀W₀'s_level_with_the_atoms_held_eV": 2.41, "r²SCAN's_relaxation_energy_eV": 0.5, "change_in_a_larger_supercell_eV": -0.05}]}, "(0/−2)": {"r²SCAN's_level_as_percent_of_HSE06's_gap": 96, "G₀W₀'s_level_above_its_valence_band_eV": 5.97, "as_percent_of_its_gap": 90, "steps": [{"from_charge": 0, "to_charge": -1, "G₀W₀'s_level_with_the_atoms_held_eV": 6.87, "r²SCAN's_relaxation_energy_eV": 0.55, "change_in_a_larger_supercell_eV": -0.06}, {"from_charge": -2, "to_charge": -1, "G₀W₀'s_level_with_the_atoms_held_eV": 4.3, "r²SCAN's_relaxation_energy_eV": 1.42, "further_fall_to_the_orientation_as_found_eV": 0.06, "note": "That relaxation is to the final state as relaxed again from its copy nearest the initial structure. The further fall is probably an artefact of this supercell and its k-point. It enters the level as a relaxation does, since the larger supercell's change counts from the orientation as found.", "change_in_a_larger_supercell_eV": -0.08}]}}}}, "HSE06": {"method": {"name": "HSE06 supercell at one k-point, with the atoms relaxed from where r²SCAN left them after a search in PBEsol, and from the structures that were supplied afterwards, and corrected for its size, with r²SCAN's changes of energy in a larger supercell of 280 atoms", "program": "Our DFT code, after the semilocal runs in VASP 6.6.1, with our own scripts for the search, the relaxations and the size correction", "known_error": "As it's run here, against 9 measured levels of interstitials (all in Si or Ge), this method was 0.13 eV off on average, or 12% of the gap (28% at worst), where guessing mid-gap is 26% off. Any that it didn't find in the gap (2) count as at its edge. That missed our pass mark, since it lacked over a fifth of the levels. It gave no value for 1 more. As it's run here, against 33 measured levels of 4d and 5d metals on a site (21 in Si or Ge), this method was 0.12 eV off on average, or 10% of the gap (32% at worst), and mostly too high, where guessing mid-gap is 26% off. Any that it didn't find in the gap (6) count as at its edge. That passed our mark. The tests of the method as it's run here weren't blind: the calculation, and our rules for which values count, were refined after results on those cases had been seen, though nothing was fitted to them."}, "values": {"host_band_gap_eV": 5.79, "stable_charges": [4, 3, 2, 1, 0, -2], "transition_levels": [{"charges": "+4/+3", "above_valence_band_eV": 0.2, "below_conduction_band_eV": 5.59}, {"charges": "+3/+2", "above_valence_band_eV": 1.48, "below_conduction_band_eV": 4.31}, {"charges": "+2/+1", "above_valence_band_eV": 1.89, "below_conduction_band_eV": 3.9}, {"charges": "+1/0", "above_valence_band_eV": 2.42, "below_conduction_band_eV": 3.37}, {"charges": "0/-2", "above_valence_band_eV": 5.44, "below_conduction_band_eV": 0.35}], "capture_of_a_carrier": {"charge_before": 1, "captures": "electron", "zero_phonon_line_eV": 3.37, "relaxation_energy_eV": 0.5, "mean_phonon_energy_meV": 135, "huang_rhys_factor": 3.7, "classical_barrier_to_nonradiative_capture_eV": 4.08, "emission_peak_if_radiative_eV": 2.87, "emission_width_at_300_K_eV": 0.62}}}, "DD-RSH-CAM": {"method": {"name": "DD-RSH-CAM supercell at one k-point, with the atoms relaxed from where r²SCAN left them after a search in PBEsol, and from the structures that were supplied afterwards, and corrected for its size, with r²SCAN's changes of energy in a larger supercell of 280 atoms", "program": "Our DFT code, after the semilocal runs in VASP 6.6.1, with our own scripts for the search, the relaxations and the size correction", "known_error": "As it's run here, against 9 measured levels of interstitials (all in Si or Ge), this method was 0.23 eV off on average, or 20% of the gap (54% at worst), and mostly too high, where guessing mid-gap is 26% off. Any that it didn't find in the gap (2) count as at its edge. That missed our pass mark, since it lacked over a fifth of the levels. It gave no value for 1 more. As it's run here, against 31 measured levels of 4d and 5d metals on a site (21 in Si or Ge), this method was 0.17 eV off on average, or 13% of the gap (32% at worst), and mostly too high, where guessing mid-gap is 25% off. Any that it didn't find in the gap (6) count as at its edge. That passed our mark. It gave no value for 2 more. The tests of the method as it's run here weren't blind: the calculation, and our rules for which values count, were refined after results on those cases had been seen, though nothing was fitted to them."}, "values": {"host_band_gap_eV": 6.54, "stable_charges": [4, 3, 2, 1, 0, -2], "transition_levels": [{"charges": "+4/+3", "above_valence_band_eV": 0.62, "below_conduction_band_eV": 5.92}, {"charges": "+3/+2", "above_valence_band_eV": 2.0, "below_conduction_band_eV": 4.54}, {"charges": "+2/+1", "above_valence_band_eV": 2.29, "below_conduction_band_eV": 4.25}, {"charges": "+1/0", "above_valence_band_eV": 2.89, "below_conduction_band_eV": 3.66}, {"charges": "0/-2", "above_valence_band_eV": 5.93, "below_conduction_band_eV": 0.61}], "capture_of_a_carrier": {"charge_before": 1, "captures": "electron", "zero_phonon_line_eV": 3.66, "relaxation_energy_eV": 0.52, "mean_phonon_energy_meV": 137, "huang_rhys_factor": 3.8, "classical_barrier_to_nonradiative_capture_eV": 4.78, "emission_peak_if_radiative_eV": 3.14, "emission_width_at_300_K_eV": 0.63}}}}, "formation_energy_from_the_elements_in_mid_gap": {"about": "The guest comes from its element at 0 K, and any atom that it replaces returns to its own, so no compound limits their chemical potentials. The Fermi level is in the middle of HSE06's gap, and each method has its own lowest charge there. The elements have r²SCAN's structures and magnetic orders in each method, but for weak moments and moves worth under 0.05 eV, and any change that r²SCAN found in a larger supercell is added in each. Unless it's noted otherwise, the r²SCAN and rev-vdW-DF2 values are VASP's, shifted by our DFT code's difference from it on single points in r²SCAN. The HSE06 value comes from the same code and supercells as its levels, with no dispersion forces. The rev-vdW-DF2 value comes from single points in VASP on r²SCAN's structures and spins, at each charge within 0.5 eV of the lowest in r²SCAN. HSE06's and rev-vdW-DF2's formation energies haven't been checked against measurements. HSE06's value rests on elemental W, and a hybrid is poorly suited to a metal with partly filled d bands. The shift of VASP's values is 0.46 eV downwards.", "r²SCAN": {"program": "VASP, shifted towards our DFT code", "charge": 0, "energy_eV": 19.52}, "HSE06": {"program": "our DFT code", "charge": 0, "energy_eV": 19.22, "by_charge_with_fermi_level_at_valence_band_top_eV": {"+4": 13.22, "+3": 13.43, "+2": 14.91, "+1": 16.8, "0": 19.22, "−2": 30.1}}, "rev-vdW-DF2": {"program": "VASP, shifted towards our DFT code", "charge": 0, "energy_eV": 19.24}, "agreement": {"on_the_sign": "they agree", "spread_eV": 0.3, "spread_as_percent_of_the_mean_size": 2}}, "explaining_quantities": {"about": "These are for the first supercell, and the charges that came out stable, except those whose energy is only an estimate. Each functional relaxes from the last one's structure, and stops once it's predicted to gain under 8 meV more (16 in r²SCAN, after its first step), so distances may be a few hundredths of an Å off its own minimum, or still the last one's. One k-point can split bonds that should be equal, by as much as 6% for a soft centre in a narrow gap, and so a splitting of that size doesn't show a real distortion. A guest's move off its site may be false too. Orbitals are Kohn–Sham ones at the supercell's one k-point, which misses the band edges, and count from that functional's own valence-band top with no correction for the cell's charge, so they aren't transition levels. The nearest atoms needn't all be bonded.", "host_band_edges_on_r²SCAN's_structure_with_the_mean_potentials_aligned": {"r²SCAN": {"valence_band_top_eV": 0.0, "conduction_band_bottom_eV": 4.98}, "HSE06": {"valence_band_top_eV": -0.7, "conduction_band_bottom_eV": 5.09}}, "host_static_permittivity_in_r²SCAN_principal_values": [6.9, 6.9, 6.9], "r²SCAN": {"moments_and_shares": "within VASP's atomic spheres", "by_charge": {"+4": {"nearest_atoms_Å": {"N": [1.81, 1.81, 1.9, 1.94], "B": [2.04]}, "largest_move_of_a_host_atom_Å": 1.9, "the_cell's_moment_μB": 0, "highest_filled_orbital": {"eV": -0.28, "percent_on_the_guest": 50}, "lowest_empty_orbital": {"eV": 1.58, "percent_on_the_guest": 76}}, "+3": {"nearest_atoms_Å": {"N": [1.85, 1.85, 1.88, 2.0], "B": [2.01]}, "largest_move_of_a_host_atom_Å": 1.9, "the_cell's_moment_μB": 1, "moment_on_the_guest_μB": 0.85, "highest_filled_orbital": {"eV": 1.55, "percent_on_the_guest": 78}, "lowest_empty_orbital": {"eV": 3.24, "percent_on_the_guest": 79}}, "+2": {"nearest_atoms_Å": {"N": [1.88, 1.96, 1.96, 2.09, 2.1, 2.12], "B": [1.95, 1.95, 1.97, 1.99]}, "largest_move_of_a_host_atom_Å": 0.69, "the_cell's_moment_μB": 0, "highest_filled_orbital": {"eV": 0.62, "percent_on_the_guest": 46}, "lowest_empty_orbital": {"eV": 2.43, "percent_on_the_guest": 47}}, "+1": {"nearest_atoms_Å": {"B": [1.89, 1.97, 1.98, 2.01], "N": [2.03, 2.03, 2.03, 2.04, 2.04, 2.07]}, "largest_move_of_a_host_atom_Å": 0.56, "the_cell's_moment_μB": 1, "moment_on_the_guest_μB": 0.54, "highest_filled_orbital": {"eV": 1.43, "percent_on_the_guest": 52}, "lowest_empty_orbital": {"eV": 2.35, "percent_on_the_guest": 53}}, "0": {"nearest_atoms_Å": {"B": [1.9, 1.92, 1.94, 1.96], "N": [2.04, 2.05, 2.05, 2.07, 2.07, 2.08]}, "largest_move_of_a_host_atom_Å": 0.54, "the_cell's_moment_μB": 0, "highest_filled_orbital": {"eV": 2.14, "percent_on_the_guest": 50}, "lowest_empty_orbital": {"eV": 5.3, "percent_on_the_guest": 5}}, "-2": {"nearest_atoms_Å": {"B": [1.89, 1.97, 1.99, 2.02], "N": [2.06, 2.06, 2.07, 2.08, 2.08, 2.08]}, "largest_move_of_a_host_atom_Å": 0.74, "the_cell's_moment_μB": 0, "highest_filled_orbital": {"eV": 2.87, "percent_on_the_guest": 36}, "lowest_empty_orbital": {"eV": 5.51, "percent_on_the_guest": 2}}}}, "HSE06": {"moments_and_shares": "Hirshfeld's and Voronoi's, in our DFT code", "by_charge": {"+4": {"nearest_atoms_Å": {"N": [1.8, 1.8, 1.89, 1.93], "B": [2.03]}, "largest_move_of_a_host_atom_Å": 1.89, "the_cell's_moment_μB": 0, "highest_filled_orbital": {"eV": -0.31, "percent_on_the_guest": 33}, "lowest_empty_orbital": {"eV": 2.63, "percent_on_the_guest": 56}}, "+3": {"nearest_atoms_Å": {"N": [1.84, 1.84, 1.87, 1.99], "B": [2.0]}, "largest_move_of_a_host_atom_Å": 1.9, "the_cell's_moment_μB": 1, "moment_on_the_guest_μB": 0.7, "highest_filled_orbital": {"eV": 1.46, "percent_on_the_guest": 57}, "lowest_empty_orbital": {"eV": 4.24, "percent_on_the_guest": 52}}, "+2": {"nearest_atoms_Å": {"N": [1.86, 1.96, 1.96, 2.09, 2.09, 2.11], "B": [1.95, 1.95, 1.97, 1.99]}, "largest_move_of_a_host_atom_Å": 0.69, "the_cell's_moment_μB": 0, "highest_filled_orbital": {"eV": 0.66, "percent_on_the_guest": 28}, "lowest_empty_orbital": {"eV": 3.4, "percent_on_the_guest": 30}}, "+1": {"nearest_atoms_Å": {"B": [1.89, 1.96, 1.98, 2.0], "N": [2.01, 2.01, 2.03, 2.04, 2.04, 2.07]}, "largest_move_of_a_host_atom_Å": 0.56, "the_cell's_moment_μB": 1, "moment_on_the_guest_μB": 0.44, "highest_filled_orbital": {"eV": 1.49, "percent_on_the_guest": 33}, "lowest_empty_orbital": {"eV": 3.24, "percent_on_the_guest": 31}}, "0": {"nearest_atoms_Å": {"B": [1.89, 1.92, 1.93, 1.96], "N": [2.04, 2.04, 2.04, 2.06, 2.06, 2.07]}, "largest_move_of_a_host_atom_Å": 0.55, "the_cell's_moment_μB": 0, "highest_filled_orbital": {"eV": 2.27, "percent_on_the_guest": 31}, "lowest_empty_orbital": {"eV": 6.12, "percent_on_the_guest": 2}}, "-2": {"nearest_atoms_Å": {"B": [1.88, 1.97, 1.98, 2.02], "N": [2.05, 2.05, 2.06, 2.07, 2.07, 2.08]}, "largest_move_of_a_host_atom_Å": 0.74, "the_cell's_moment_μB": 0, "highest_filled_orbital": {"eV": 3.0, "percent_on_the_guest": 21}, "lowest_empty_orbital": {"eV": 6.31, "percent_on_the_guest": 1}}}}, "DD-RSH-CAM": {"moments_and_shares": "Hirshfeld's and Voronoi's, in our DFT code", "by_charge": {"+4": {"nearest_atoms_Å": {"N": [1.79, 1.8, 1.9, 1.94], "B": [2.03]}, "largest_move_of_a_host_atom_Å": 1.89, "the_cell's_moment_μB": 0, "highest_filled_orbital": {"eV": -0.28, "percent_on_the_guest": 34}, "lowest_empty_orbital": {"eV": 3.54, "percent_on_the_guest": 55}}, "+3": {"nearest_atoms_Å": {"N": [1.84, 1.84, 1.87, 1.99], "B": [2.0]}, "largest_move_of_a_host_atom_Å": 1.9, "the_cell's_moment_μB": 1, "moment_on_the_guest_μB": 0.72, "highest_filled_orbital": {"eV": 1.38, "percent_on_the_guest": 57}, "lowest_empty_orbital": {"eV": 5.17, "percent_on_the_guest": 50}}, "+2": {"nearest_atoms_Å": {"N": [1.86, 1.96, 1.96, 2.09, 2.09, 2.11], "B": [1.95, 1.95, 1.97, 1.99]}, "largest_move_of_a_host_atom_Å": 0.7, "the_cell's_moment_μB": 0, "highest_filled_orbital": {"eV": 0.71, "percent_on_the_guest": 29}, "lowest_empty_orbital": {"eV": 4.25, "percent_on_the_guest": 30}}, "+1": {"nearest_atoms_Å": {"B": [1.89, 1.95, 1.98, 2.01], "N": [2.02, 2.02, 2.03, 2.04, 2.04, 2.07]}, "largest_move_of_a_host_atom_Å": 0.56, "the_cell's_moment_μB": 1, "moment_on_the_guest_μB": 0.46, "highest_filled_orbital": {"eV": 1.54, "percent_on_the_guest": 31}, "lowest_empty_orbital": {"eV": 4.09, "percent_on_the_guest": 31}}, "0": {"nearest_atoms_Å": {"B": [1.89, 1.92, 1.93, 1.96], "N": [2.04, 2.04, 2.04, 2.06, 2.06, 2.07]}, "largest_move_of_a_host_atom_Å": 0.55, "the_cell's_moment_μB": 0, "highest_filled_orbital": {"eV": 2.33, "percent_on_the_guest": 31}, "lowest_empty_orbital": {"eV": 6.93, "percent_on_the_guest": 2}}, "-2": {"nearest_atoms_Å": {"B": [1.88, 1.97, 1.99, 2.02], "N": [2.06, 2.06, 2.06, 2.07, 2.07, 2.08]}, "largest_move_of_a_host_atom_Å": 0.74, "the_cell's_moment_μB": 0, "highest_filled_orbital": {"eV": 3.09, "percent_on_the_guest": 22}, "lowest_empty_orbital": {"eV": 7.12, "percent_on_the_guest": 1}}}}}, "structure": {"host": {"relaxed_in": "r²SCAN", "relaxed_by": "our DFT code", "cell": {"a": 3.61}, "sites": [["B", "4a", 0, 0, 0], ["N", "4c", 0.25, 0.25, 0.25]], "starting_structure": "a measured one from the Crystallography Open Database"}, "defect_in_r²SCAN": {"supercell_vectors_Å": [[-7.219, 0.0, 7.219], [0.0, 7.219, 7.219], [-7.219, 7.219, 0.0]], "the_16_nearest_atoms_from_the_guest_by_charge_Å": {"+4": [["N", 0.91, -1.01, -1.2], ["N", 0.92, 1.19, 1.01], ["N", -1.14, -1.08, 1.06], ["N", -1.1, 1.11, -1.15], ["B", -1.99, 0.29, -0.3], ["B", 1.75, 0.06, 1.82], ["B", 1.74, -1.83, -0.07], ["B", -0.11, -1.86, 1.84], ["B", 1.75, 1.96, -0.09], ["B", 1.75, 0.08, -1.97], ["B", -0.13, 1.95, 1.81], ["B", -0.14, -1.82, -1.96], ["B", -1.94, -0.01, 1.88], ["B", -1.94, -1.89, 0.0], ["B", -0.08, 1.97, -1.98], ["N", 2.56, -0.83, 0.81]], "+3": [["N", 1.0, 1.23, 0.95], ["N", 0.99, -0.96, -1.24], ["N", -1.14, -1.06, 1.05], ["N", -1.07, 1.18, -1.2], ["B", -1.95, 0.34, -0.35], ["B", 1.8, 0.14, 1.75], ["B", 1.8, -1.76, -0.15], ["B", -0.07, -1.81, 1.79], ["B", -1.91, 0.02, 1.83], ["B", -0.06, 1.99, 1.74], ["B", -1.9, -1.84, -0.04], ["B", -0.06, -1.75, -2.0], ["B", 1.79, 1.99, -0.12], ["B", 1.79, 0.11, -2.0], ["N", 0.83, -0.79, 2.59], ["N", 2.63, -0.78, 0.76]], "+2": [["N", -0.03, 1.88, -0.03], ["B", 0.64, -1.33, -1.27], ["B", -1.28, -1.33, 0.63], ["N", 0.18, 0.01, 1.95], ["N", 1.96, 0.01, 0.18], ["B", -1.33, 0.55, -1.34], ["B", 1.31, 0.74, 1.31], ["N", -2.07, -0.24, -0.2], ["N", -0.2, -0.23, -2.07], ["N", -0.18, -2.1, -0.19], ["B", -0.99, 2.6, 0.84], ["B", 0.84, 2.6, -0.99], ["B", -0.93, 0.78, 2.67], ["B", 2.67, 0.78, -0.93], ["N", -1.86, 1.61, 1.7], ["N", 1.7, 1.61, -1.87]], "+1": [["B", -1.35, 0.92, -0.96], ["B", 1.32, 1.24, 0.78], ["B", 1.32, -0.79, -1.25], ["B", -0.77, -1.32, 1.31], ["N", 0.29, 2.01, 0.08], ["N", -0.03, -2.02, 0.19], ["N", -0.04, -0.23, 2.02], ["N", 0.27, -0.1, -2.02], ["N", -2.04, 0.05, -0.08], ["N", 2.07, 0.05, -0.08], ["B", -0.77, 2.72, 0.93], ["B", -0.85, 0.83, 2.75], ["B", -0.77, -0.95, -2.74], ["B", -2.71, 0.9, 0.94], ["B", -0.85, -2.77, -0.85], ["B", -2.71, -0.96, -0.92]], "0": [["B", -1.32, 0.96, -0.98], ["B", 1.24, -0.77, -1.25], ["B", 1.25, 1.26, 0.78], ["B", -0.75, -1.28, 1.28], ["N", -0.04, -2.03, 0.22], ["N", -0.04, -0.22, 2.03], ["N", -2.04, 0.11, -0.11], ["N", 2.07, 0.09, -0.09], ["N", 0.25, -0.05, -2.06], ["N", 0.27, 2.06, 0.06], ["B", -0.84, -2.73, -0.84], ["B", -0.84, 0.85, 2.73], ["B", -0.78, -0.91, -2.75], ["B", -0.77, 2.75, 0.91], ["B", -2.71, 0.93, 0.91], ["B", -2.71, -0.91, -0.93]], "-2": [["B", 0.98, -1.32, -0.93], ["B", -0.79, 1.3, -1.25], ["B", 1.28, 0.88, 1.23], ["B", -1.48, -0.59, 1.23], ["N", 0.34, 0.15, 2.02], ["N", 0.12, -2.06, -0.08], ["N", -0.09, 0.27, -2.05], ["N", -0.05, 2.07, -0.21], ["N", 2.07, 0.15, 0.18], ["N", -2.08, -0.02, 0.04], ["B", -1.11, 0.57, 2.34], ["B", -0.9, -0.79, -2.75], ["B", -0.88, -2.73, -0.92], ["B", -2.74, -0.88, -0.92], ["B", 0.96, -2.72, 0.92], ["B", -0.89, 2.78, 0.84]]}}}, "notes": {"on all the methods": ["Charges from +6 to −4 were calculated, in a supercell of 128 atoms whose images lie 10.2 Å apart. There, at one mean-value k-point, away from Γ, VASP relaxed 123 defect structures with PBEsol, and then, with r²SCAN, the best at each charge that the defect held. A relaxation stops, often at its first step in the second functional, once it is predicted to gain under 4 meV more in the first or 8 meV in the second (16 after its first step), and that gain is counted. One that runs out of steps may have up to 50 meV left. The size correction (after Kumagai and Oba) uses a static permittivity of 6.9. Of the structures in PBEsol, 72 began from random places, at charges of +3, +2, +1, 0, −1 and −2. Where PBEsol left other forms near the best there, the lowest few were relaxed in r²SCAN too. Last, eight in PBEsol began from the best structure of a nearby charge. That stage, with its finds carried to nearby charges, lowered the first supercell's own state by 0.15 eV at +2, 0.05 eV at +1, 0.06 eV at 0 and 0.06 eV at −1. After all that, one more structure was supplied, since other runs of ours suggested a lower state or a further stable charge. At +4 there was one that we had reached by relaxations, at this charge or others, in a further search of spins on some of the structures that this study had found in PBEsol. That one was relaxed in r²SCAN in the first supercell and, if it was sound there, in the larger one, which decides. That lowered r²SCAN's own state by 0.95 eV at +4. Each form that we had reached so was also tried in PBEsol at any nearby charge where it seemed promising, and only the best were supplied.", "But for what was supplied, only its likeliest places and some random ones were calculated, so a lower one may have been missed.", "A guest that takes a host atom's site, and leaves that atom between the others, can count as this defect too, but the search often misses such forms. The values aren't compared with those of the two as separate defects, which may cost less.", "At a charge of +4 and +3 it has in effect taken one B's site in the first supercell, so the atom without a site is the host's.", "At a charge of +2, +1, 0, −1 and −2 the larger supercell changed the energy by far more than is usual, so the two cells may have relaxed to different structures, and the energies and levels there are less sure.", "Only the nearest neighbours are listed, so longer bonds may be left out.", "Every value leaves out spin–orbit coupling, which in r²SCAN hardly changes the host's gap. It is strong in the 5d shell of W, so any level or spin that involves that shell is less sure.", "The host was relaxed with its symmetry kept. On a coarser k-mesh that both codes took, VASP's gap with the supercell's PAW files differs from our DFT code's in HSE06 by −0.008 eV (−0.1%), and in DD-RSH-CAM by −0.005 eV (−0.1%).", "DD-RSH-CAM's share of exact exchange comes from the electronic permittivity in r²SCAN, and wasn't made self-consistent. Fitted to the screening in the random-phase approximation on r²SCAN's bands, its inverse range is 1.65 Å⁻¹.", "The search can still miss a lower structure. In 91 settled defects of a random sample, twelve further random starting structures at each charge that they held lowered the least energy at some Fermi level by over 0.1 eV in 11, in r²SCAN's first supercell. The median of those falls was 0.4 eV (17% of the gap), and the largest 1.9 eV. Counting unstable charges too, 27 of 424 states fell by over 0.1 eV. This record's values include no such further random structures.", "At a charge of +2, +1, 0 and −1, the stage with random starts replaced the search's earlier state, for a gain of under 0.5 eV. That earlier state didn't go on to any larger supercell or hybrid, where it could be the lower. ", "To scale any error here, 0.1 eV is 1.7% of this crystal's gap in HSE06. The tests and other runs of ours that the methods' notes cite mostly used earlier builds of the programs."], "on r²SCAN": ["Aligned by the mean electrostatic potential, HSE06's valence-band top lies 0.70 eV below r²SCAN's, and its conduction-band bottom 0.11 eV above r²SCAN's, whose gap is 4.98 eV with the supercell's settings. Unless it is said below, a deep level stays put while those edges move, so its depth changes by that edge's shift.", "With r²SCAN, VASP also relaxed the states that are stable or nearly so in a larger supercell, of 280 atoms whose images lie 13.0 Å apart, and corrected them likewise. That changed their energies by −0.42 eV at +4, −0.40 eV at +3, −0.64 eV at +2, −0.57 eV at +1, −0.62 eV at 0, −0.68 eV at −1 and −0.76 eV at −2. The results include those changes, while the structures and the relaxation that follows a capture are the first cell's. Any other charge takes the change of the nearest one that was repeated. Counting from the valence-band top, the first cell alone gave (+4/+3) at 0.35 eV; (+3/+2) at 1.85 eV; (+2/+1) at 2.00 eV; (+1/0) at 2.64 eV; (0/−2) at 5.63 eV. A still larger cell might move (+3/+2) and the formation energy by up to as much again, either way.", "The level (0/−2) takes more than one electron at once (negative U), and there the charge −1 lies 0.18 eV higher.", "At a charge of +4, it has 4 N at 1.81 to 1.94 Å and 1 B at 2.04 Å, and one B atom has moved 1.9 Å away from it. At a charge of +3, with one unpaired electron and 84% of the atoms' spin on one W, it has 4 N at 1.85 to 2.00 Å and 1 B at 2.01 Å, and one B atom has moved 1.9 Å away from it. At a charge of +2, it has 6 N at 1.88 to 2.12 Å and 4 B at 1.95 to 1.99 Å. At a charge of +1, with one unpaired electron and 56% of the atoms' spin on one W, it has 4 B at 1.89 to 2.01 Å and 6 N at 2.03 to 2.07 Å. At a charge of 0, it has 4 B at 1.90 to 1.96 Å and 6 N at 2.04 to 2.08 Å.", "At a charge of +1 the defect can capture an electron from the conduction-band bottom, which frees 3.20 eV. Of that relaxation, 0.17 eV is the correction for the cell's size, mostly for the ions' polarisation beyond it. The motion and its forces are only those within the cell. That makes the band 0.63 eV wide at half its height in the cold, and 0.63 eV at 300 K. The two states' parabolas cross 3.3 eV up, which is the classical barrier to capture without light. Any error in HSE06's gap passes into these energies. Stiff modes rule the phonons' mean energy, so the Huang–Rhys factor is a lower bound. This isn't the light of a transition within W's own d or f shells, which wasn't calculated. In our tests of an earlier version of this method in GaN, emission peaks were 0.15 to 0.9 eV too low, or 4 to 26% of its gap.", "Where W has a partly filled d or f shell, its levels are less sure, since r²SCAN misplaces such a shell. That near the conduction-band bottom, and at so high a charge, (0/−2) may not lie in the gap at all, given the error of the correction for the cell's size.", "With the Fermi level at the valence-band top, the formation energy is 15.81 eV at a charge of +6, 14.34 eV at +5, 37.66 eV at −3 and 45.44 eV at −4. By these runs those charges are never stable, and in a larger cell the defect may not keep them.", "The size correction reaches 5.5 eV in the first supercell, so the energy at a charge of +4, +3 and +2 is less sure. The level (+4/+3) lies inside r²SCAN's own valence band, and would leave the gap if it moved with that edge to HSE06's. Its structure at a charge of −2 isn't described here, and may differ by bonds that are broken or made. HSE06 often makes so wide a gap too narrow, by a few tenths of an eV or, in the widest, by over 2 eV, so levels may lie further from one edge or both than is given, and one just inside the true gap may be missed. The edges' error also passes into the formation energies of charged states, and of those with a shallow or localised carrier.", "The chemical potentials rest on energies at 0 K in r²SCAN, by our DFT code, of the elements, the host and any competing phases, each relaxed within its symmetry and searched for lower magnetic states in small cells. Those phases were picked from lists of known and predicted crystals by earlier calculations and learned potentials' estimates, so one may have been missed. Unmeasured cells that seem to be only the host with a little of the guest weren't counted."], "on HSE06": ["Our DFT code then relaxed the perfect cell and twelve of the defect's structures in HSE06, on the same lattice. The perfect cell's atoms hardly moved. The valence-band top is the perfect cell's highest level, moved by HSE06's step from its k-point to the true top, and the gap of 5.8 eV is HSE06's by our DFT code.", "At each structure's end our DFT code searched for a lower electronic state, with the net spin free. The atoms were held in that search, so it can miss a state that is lower only once they have moved. For the states that count it found none more than 0.03 eV lower.", "Last, this hybrid relaxed the defect straight from each supplied structure. At +4 that gave the state that counts, whose gain on relaxing is from there.", "With r²SCAN, VASP also relaxed the states that are stable or nearly so in a larger supercell, of 280 atoms whose images lie 13.0 Å apart, and corrected them likewise. That changed their energies by −0.42 eV at +4, −0.40 eV at +3, −0.64 eV at +2, −0.57 eV at +1, −0.62 eV at 0, −0.68 eV at −1 and −0.76 eV at −2. HSE06 wasn't run in that cell, and its energies at those charges are given the same changes. A still larger cell might move a level by up to as much again, either way. Any other charge takes the change of the nearest one that was repeated.", "As the Fermi level rises through the gap, the defect's charge goes from +4 to +3, then +2, then +1, then 0, then −2. (+4/+3) lies 0.20 eV above the valence-band top and 5.59 eV below the conduction-band bottom. (+3/+2) lies 1.48 eV above the valence-band top and 4.31 eV below the conduction-band bottom. (+2/+1) lies 1.89 eV above the valence-band top and 3.90 eV below the conduction-band bottom. (+1/0) lies 2.42 eV above the valence-band top and 3.37 eV below the conduction-band bottom. (0/−2) lies 5.44 eV above the valence-band top and 0.35 eV below the conduction-band bottom. It takes more than one electron at once (negative U), and there the charge −1 lies 0.24 eV higher.", "Counting from the valence-band top, the study from r²SCAN's energies, in the same gap, has (+4/+3) at 0.37 eV; (+3/+2) at 1.60 eV; (+2/+1) at 2.07 eV; (+1/0) at 2.59 eV; (0/−2) at 5.56 eV.", "At a charge of +4, it has 4 N at 1.80 to 1.93 Å and 1 B at 2.03 Å, and one B atom has moved 1.9 Å away from it. At a charge of +3, with one unpaired electron and 71% of the atoms' spin on one W, it has 4 N at 1.84 to 1.99 Å and 1 B at 2.00 Å, and one B atom has moved 1.9 Å away from it. At a charge of +2, it has 6 N at 1.86 to 2.11 Å and 4 B at 1.95 to 1.99 Å. At a charge of +1, with one unpaired electron and 44% of the atoms' spin on one W, it has 4 B at 1.89 to 2.00 Å and 6 N at 2.01 to 2.07 Å. At a charge of 0, it has 4 B at 1.89 to 1.96 Å and 6 N at 2.04 to 2.07 Å.", "The defect's own relaxation in HSE06 gained 0.02 eV at +6, 0.03 eV at +5, 0.02 eV at +4, 0.01 eV at +3, 0.02 eV at +2, 0.02 eV at +1, 0.02 eV at 0, 0.01 eV at −1, 0.01 eV at −2, 0.03 eV at −3 and 0.03 eV at −4.", "At a charge of +1 the defect can capture an electron from the conduction-band bottom, which frees 3.37 eV. The atoms then move, by 0.6 amu^½ Å in mass-weighted distance, and give 0.50 eV to phonons, so the emission peaks at 2.87 eV. Of that relaxation, 0.17 eV is the correction for the cell's size, mostly for the ions' polarisation beyond it. The motion and its forces are only those within the cell. By the forces that set off that motion, the phonons' mean energy is 135 meV, and so the Huang–Rhys factor is 3.7. That makes the band 0.62 eV wide at half its height in the cold, and 0.62 eV at 300 K. The two states' parabolas cross 4.1 eV up, which is the classical barrier to capture without light. Any error in HSE06's gap passes into these energies. Stiff modes rule the phonons' mean energy, so the Huang–Rhys factor is a lower bound. This isn't the light of a transition within W's own d or f shells, which wasn't calculated. This hybrid's light, as it's calculated here, wasn't checked against measurement.", "Where W has a partly filled d or f shell, its levels are less sure, since its starting structures and spins come mostly from semilocal functionals, and a hybrid too can misplace such a shell. That near the valence-band top, and at so high a charge, (+4/+3) may not lie in the gap at all, given the error of the correction for the cell's size.", "HSE06 often makes so wide a gap too narrow, by a few tenths of an eV or, in the widest, by over 2 eV, so levels may lie further from one edge or both than is given, and one just inside the true gap may be missed."], "on DD-RSH-CAM": ["Our DFT code then relaxed the perfect cell and twelve of the defect's structures in DD-RSH-CAM, on the same lattice. The perfect cell's atoms hardly moved. The valence-band top is the perfect cell's highest level, moved by DD-RSH-CAM's step from its k-point to the true top, and the gap of 6.5 eV is DD-RSH-CAM's by our DFT code. DD-RSH-CAM's share of exact exchange falls from 100% at short range to 22% at long range, which is the inverse of the crystal's electronic permittivity, and is half way between at 0.3 Å.", "At each structure's end our DFT code searched for a lower electronic state, with the net spin free. The atoms were held in that search, so it can miss a state that is lower only once they have moved. For the states that count it found none more than 0.03 eV lower.", "Last, this hybrid relaxed the defect straight from each supplied structure. At +4 that gave the state that counts, whose gain on relaxing is from there.", "With r²SCAN, VASP also relaxed the states that are stable or nearly so in a larger supercell, of 280 atoms whose images lie 13.0 Å apart, and corrected them likewise. That changed their energies by −0.42 eV at +4, −0.40 eV at +3, −0.64 eV at +2, −0.57 eV at +1, −0.62 eV at 0, −0.68 eV at −1 and −0.76 eV at −2. DD-RSH-CAM wasn't run in that cell, and its energies at those charges are given the same changes. A still larger cell might move a level by up to as much again, either way. Any other charge takes the change of the nearest one that was repeated.", "As the Fermi level rises through the gap, the defect's charge goes from +4 to +3, then +2, then +1, then 0, then −2. (+4/+3) lies 0.62 eV above the valence-band top and 5.92 eV below the conduction-band bottom. (+3/+2) lies 2.00 eV above the valence-band top and 4.54 eV below the conduction-band bottom. (+2/+1) lies 2.29 eV above the valence-band top and 4.25 eV below the conduction-band bottom. (+1/0) lies 2.89 eV above the valence-band top and 3.66 eV below the conduction-band bottom. (0/−2) lies 5.93 eV above the valence-band top and 0.61 eV below the conduction-band bottom. It takes more than one electron at once (negative U), and there the charge −1 lies 0.26 eV higher.", "Counting from the valence-band top, the study from r²SCAN's energies, in HSE06's gap of 5.8 eV, has (+4/+3) at 0.37 eV; (+3/+2) at 1.60 eV; (+2/+1) at 2.07 eV; (+1/0) at 2.59 eV; (0/−2) at 5.56 eV. That puts (+4/+3) 5.42 eV, (+3/+2) 4.19 eV, (+2/+1) 3.72 eV, (+1/0) 3.20 eV and (0/−2) 0.23 eV below HSE06's conduction-band bottom.", "At a charge of +4, it has 4 N at 1.79 to 1.94 Å and 1 B at 2.03 Å, and one B atom has moved 1.9 Å away from it. At a charge of +3, with one unpaired electron and 72% of the atoms' spin on one W, it has 4 N at 1.84 to 1.99 Å and 1 B at 2.00 Å, and one B atom has moved 1.9 Å away from it. At a charge of +2, it has 6 N at 1.86 to 2.11 Å and 4 B at 1.95 to 1.99 Å. At a charge of +1, with one unpaired electron and 46% of the atoms' spin on one W, it has 4 B at 1.89 to 2.01 Å and 6 N at 2.02 to 2.07 Å. At a charge of 0, it has 4 B at 1.89 to 1.96 Å and 6 N at 2.04 to 2.07 Å.", "The defect's own relaxation in DD-RSH-CAM gained 0.04 eV at +6, 0.04 eV at +5, 0.03 eV at +4, 0.02 eV at +3, 0.02 eV at +2, 0.03 eV at +1, 0.02 eV at 0, 0.02 eV at −1, 0.02 eV at −2, 0.03 eV at −3 and 1.07 eV at −4.", "At a charge of +1 the defect can capture an electron from the conduction-band bottom, which frees 3.66 eV. The atoms then move, by 0.6 amu^½ Å in mass-weighted distance, and give 0.52 eV to phonons, so the emission peaks at 3.14 eV. Of that relaxation, 0.17 eV is the correction for the cell's size, mostly for the ions' polarisation beyond it. The motion and its forces are only those within the cell. By the forces that set off that motion, the phonons' mean energy is 137 meV, and so the Huang–Rhys factor is 3.8. That makes the band 0.63 eV wide at half its height in the cold, and 0.63 eV at 300 K. The two states' parabolas cross 4.8 eV up, which is the classical barrier to capture without light. Any error in DD-RSH-CAM's gap passes into these energies. Stiff modes rule the phonons' mean energy, so the Huang–Rhys factor is a lower bound. This isn't the light of a transition within W's own d or f shells, which wasn't calculated. This hybrid's light, as it's calculated here, wasn't checked against measurement.", "Where W has a partly filled d or f shell, its levels are less sure, since its starting structures and spins come mostly from semilocal functionals, and a hybrid too can misplace such a shell."]}, "run_times": ["HSE06 single point, with a search for lower states, in our DFT code, 2 runs (128 to 129 atoms): 127 to 215 s each on 8 vCPUs (AMD EPYC, Intel Xeon).", "HSE06 relaxation, with a search for lower states, in our DFT code, 12 runs (128 to 129 atoms): 81 to 2,427 s each on 8 vCPUs (AMD EPYC, Intel Xeon).", "HSE06 band edges of the host in our DFT code (2 atoms): 5 s on 16 vCPUs (AMD EPYC).", "DD-RSH-CAM single point, with a search for lower states, in our DFT code, 2 runs (128 to 129 atoms): 181 to 271 s each on 8 vCPUs (AMD EPYC).", "DD-RSH-CAM relaxation, with a search for lower states, in our DFT code, 12 runs (128 to 129 atoms): 178 to 4,931 s each on 8 vCPUs (AMD EPYC, Intel Xeon).", "DD-RSH-CAM band edges of the host in our DFT code (2 atoms): 8 s on 16 vCPUs (AMD EPYC).", "HSE06 relaxation, with a search for lower states, in our DFT code (129 atoms): 16 s on one H100.", "DD-RSH-CAM relaxation, with a search for lower states, in our DFT code (129 atoms): 28 s on one H100.", "HSE06 single point of a reference in our DFT code (1 atoms): 24 s on 8 vCPUs (AMD EPYC).", "r²SCAN single point, with a search for lower states, in our DFT code, 7 runs (128 to 129 atoms): 38 to 140 s each on 8 vCPUs (AMD EPYC, AMD EPYC 9755, Intel Xeon).", "r²SCAN single point of a reference in our DFT code (1 atoms): 6 s on 8 vCPUs (AMD EPYC).", "G₀W₀ of the host in our DFT code (2 atoms): 7 s on 16 vCPUs (AMD EPYC).", "G₀W₀ of a doped supercell in our DFT code, 4 runs (129 atoms): 57 to 86 s each on 16 vCPUs (AMD EPYC, AMD EPYC 9755)."]}